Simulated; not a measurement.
{"formula": "YAuSi", "space_group": "P6_3/mmc", "property": "orbital make-up of the electronic states", "method": {"name": "r²SCAN, with Löwdin's projections of the states", "program": "our DFT code", "known_error": "In our tests on 61 crystals, our DFT code and VASP agreed within 0.05 eV on a centre and 1 point on a share nine times in ten, but another choice of orbitals often changes a share by 10 to 60% of itself, and typically moves a centre by 0.1 eV, or by 0.3 for an early metal's d and 0.7 for a metal's p."}, "notes": ["Our DFT code projects the states on free atoms' orbitals, made orthogonal by Löwdin's method, and our own script averages over energy, so counts and shares are approximate.", "A shell's centre is the mean energy of the middle 80% of its filled states, over all its element's atoms, and its marks are the means around their 10% and 90% points. Its count includes its share of the bonds, so a formally empty shell has one too.", "Energies are from the Fermi level, and states are counted down to −12 eV, or −17 for Y 4d and Si 3p. A shell may have gaps between its marks, so its centre is a mean and needn't be a level. Weight in a distant band can pull a mark far out, and the centre too.", "Densities of states are of both spins, and are converged to about 5%, except beside narrow peaks and in dips. Those at the Fermi level are averaged over about 0.1 eV, so beside a steep edge they take in its tail.", "The rest of the states lies in shells that aren't named, such as most elements' outer s, or in no orbital, as between the atoms. Most metals' empty p shells aren't projected on, so their neighbours' counts and shares take in part of that weight.", "The d shell of Y is wide enough to take in part of the neighbours' states, so its weight in the filled states and at the Fermi level can be too high.", "These states are calculated without spin–orbit coupling, which would split Au 5d.", "The remaining notes are on the crystal's structure and ground state.", "A measured crystal that otherwise matches it is reported with a distortion to a lower symmetry, which the calculated one lacks."], "values": {"filled_shells": {"Y 4d": {"electrons_per_atom": 2.0, "centre_eV": -2.82, "lower_mark_eV": -7.6, "upper_mark_eV": -0.5}, "Au 5d": {"electrons_per_atom": 9.5, "centre_eV": -5.72, "lower_mark_eV": -6.9, "upper_mark_eV": -4.2}, "Si 3p": {"electrons_per_atom": 3.4, "centre_eV": -2.98, "lower_mark_eV": -6.6, "upper_mark_eV": -0.7}}, "states_at_the_fermi_level_per_eV_per_atom": 0.44, "mean_states_per_eV_per_atom_in_ranges_from_the_fermi_level": {"−1.5 to 0 eV": 0.52, "−0.3 to 0 eV": 0.27, "0 to 0.3 eV": 0.47, "0 to 1.5 eV": 0.41}, "shares_at_the_fermi_level_percent": {"Y 4d": 65, "Si 3p": 13, "Au 5d": 4, "the rest": 18}, "states_at_the_fermi_level_per_eV_per_atom_of_its_element": {"Y 4d": 0.85, "Au 5d": 0.056, "Si 3p": 0.18}}, "structure": {"cell": {"a": 4.248, "c": 7.941}, "sites": [["Y", "2a", 0, 0, 0], ["Au", "2c", "1/3", "2/3", 0.25], ["Si", "2d", "1/3", "2/3", 0.75]], "relaxed_in": "r²SCAN", "starting_structure": "a calculated one from the Open Quantum Materials Database"}, "ground_state": {"method": "r²SCAN", "program": "our DFT code", "energy_above_hull_meV_per_atom": 0, "magnetic_order": "none"}, "notes_on_the_results": {"notes": ["Within 1.5 eV of the Fermi level the density of states, per eV and atom and averaged over about 0.1 eV, is highest (1.04) at −0.75 eV. It stays above half of that from −1.53 to −0.58 eV, which reaches beyond those 1.5 eV. Within 1.5 eV of the Fermi level it is lowest (0.17) at −0.30 eV."]}, "run_times": {"this_property": ["Our DFT code, r²SCAN single point with density of states (6 atoms, 500 k-points, 2,916-point k-mesh for the density of states): 19 s on 4 vCPUs (AMD EPYC)."]}}